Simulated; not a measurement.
{"formula": "In2Si2O7", "space_group": "Fd-3m", "property": "Seebeck coefficient against doping and temperature", "of": {"carriers": "holes"}, "method": {"name": "Boltzmann equation at a constant relaxation time, on HSE06's bands with spin–orbit coupling, as our own script fitted them to its levels and r²SCAN's", "program": "The DFT code and BoltzTraP2 26.3.1"}, "notes": ["BoltzTraP2 interpolated the bands from 67 k-points that symmetry leaves distinct, and misses further points near the edges by about 2 meV.", "Each mass is that of one parabolic band with as many holes and the same conductivity or Seebeck coefficient.", "While one sign of carrier conducts, the coefficient depends on how the relaxation time changes with energy, and not on its length. The second set of values has scattering in proportion to the density of states, which in doped crystals missed measurements by more, nearly always falling short, and sometimes had the wrong sign.", "Doping only moves the Fermi level in the static crystal's bands, which is crude at 10²¹ per cm³. Phonon drag and polarons are left out, and whether the crystal can be so doped or so heated isn't calculated.", "The remaining notes are on the crystal's structure and ground state.", "A real form can lie above another if it is made at high pressure or temperature. DFT can also misrank two forms, as r²SCAN puts rutile above anatase, and hcp Co above bcc.", "The gap in r²SCAN is typically 20 to 30% too narrow, by our tests."], "caution": "Some of these results are doubtful; see the notes after them.", "structure": {"origin_choice": 2, "cell": {"a": 9.432}, "sites": [["In", "16c", 0, 0, 0], ["Si", "16d", 0.5, 0.5, 0.5], ["O", "8a", 0.125, 0.125, 0.125], ["O", "48f", 0.4289, 0.125, 0.125]], "relaxed_in": "r²SCAN", "starting_structure": "a measured one from the Crystallography Open Database"}, "values": {"net_doping_per_cm3": [1e+18, 1e+19, 1e+20, 1e+21], "seebeck_coefficient_microvolt_per_K": {"300 K": [771, 572, 375, 185], "600 K": [828, 630, 432, 233], "900 K": [848, 650, 451, 251]}, "seebeck_coefficient_with_scattering_by_density_of_states_microvolt_per_K": {"300 K": [728, 530, 335, 168], "600 K": [830, 631, 434, 241], "900 K": [858, 660, 461, 262]}, "conductivity_over_relaxation_time_1e18_per_ohm_m_s": {"300 K": [0.0095, 0.095, 0.94, 8.7], "600 K": [0.0078, 0.078, 0.78, 7.5], "900 K": [0.0069, 0.069, 0.68, 6.7]}, "fermi_level_below_the_valence_band_top_eV": {"300 K": [-0.17, -0.11, -0.05, 0.02], "600 K": [-0.4, -0.28, -0.16, -0.03], "900 K": [-0.63, -0.45, -0.27, -0.08]}, "conductivity_mass_in_electron_masses": {"300 K": [3.0, 3.0, 3.0, 3.2], "600 K": [3.6, 3.6, 3.6, 3.7], "900 K": [4.1, 4.1, 4.1, 4.2]}, "seebeck_mass_in_electron_masses": {"300 K": [8.6, 8.6, 8.6, 8.4], "600 K": [6.7, 6.7, 6.7, 6.3], "900 K": [5.2, 5.2, 5.2, 4.9]}, "highest_power_factor_over_relaxation_time_1e10_W_per_m_K2_s": {"300 K": 30, "600 K": 41, "900 K": 42}, "doping_at_that_power_factor_per_cm3": {"300 K": 1e+21, "600 K": 1e+21, "900 K": 1e+21}, "seebeck_coefficient_at_that_power_factor_microvolt_per_K": {"300 K": 185, "600 K": 233, "900 K": 251}, "gap_of_these_bands_eV": 3.71}, "ground_state": {"method": "r²SCAN", "program": "dft", "energy_above_hull_meV_per_atom": 113, "magnetic_order": "none"}, "notes_on_the_results": {"notes": ["The bands are r²SCAN's, corrected by a fit to HSE06's own levels at 33 k-points. Near the edges the fit misses a point that is left out of it by about 1 meV, on average.", "The bands have a gap of 3.71 eV, against a gap of 2.67 eV in r²SCAN with spin–orbit coupling.", "Within 0.3 eV of their top, the valence bands have maxima at X (3 valleys, shared by 2 bands). Valleys with a barrier of under 15 meV between them count as one.", "The highest power factor is sought among the dopings of 10¹⁷ to 10²¹ per cm³ that give the coefficient the carriers' own sign, and leave the Fermi level within 0.5 eV of the gap. At 300, 600 and 900 K it is still rising at one of those limits.", "The remaining notes are on the crystal's structure and ground state.", "The crystal lies 113 meV per atom above another structure of this formula, a measured one (COD 8101227) in space group C2/m."], "on_the_method": {"known_error": "In our only tests with gaps over 1 eV in r²SCAN, on three oxides and TiCoSb, whose gaps reach 2.2 eV, it fell short of all 14 measured coefficients, typically by a third."}}, "run_times": {"this_property": ["r²SCAN+SOC single point with band energies, 5 runs (22 atoms, 4×4×4 k-mesh): from 7 s (bands at 3 k-points) to 23 s (bands at 72 k-points) on 16 vCPUs (AMD EPYC), summing to 67 s.", "Gaussian-process model of a hybrid's correction to the bands, 3 runs: 1 s each on 4 vCPUs (Intel Xeon), summing to 3 s.", "HSE06+SOC single point with band energies, 2 runs (22 atoms, 16 k-points, light settings): 1.8 min (bands at 12 k-points) and 2.8 min (bands at 18 k-points) on 16 vCPUs (AMD EPYC).", "BoltzTraP2, band interpolation and Boltzmann transport (22 atoms, 11 bands, 67 irreducible k-points): 5 s on 4 vCPUs (Intel Xeon).", "BoltzTraP2, band interpolation and search for valleys (22 atoms, 11 bands, 67 irreducible k-points): 3 s on 4 vCPUs (Intel Xeon).", "Together these used 93 vCPU-minutes."]}}